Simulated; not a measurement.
{"formula": "Ba2CeFe2O6", "space_group": "R-3m", "property": "magnetic ground state among collinear orders", "method": {"name": "r²SCAN+U (U = 1 eV on Ce and 2.5 eV on Fe)", "program": "dft", "known_error": "On oxides and halides with a U in our tests, it told rightly whether a magnet has a net moment or is an antiferromagnet in 158 of 184, missed measured ordered moments by 0.3 μB on average, and gave an order to 10 of 11 that really have none."}, "notes": ["The moments are spins alone, and a site's is that within a sphere whose radius is about 0.4 of its atom's shortest bond.", "In our tests on oxides, the gap in r²SCAN with a U missed measured ones by 0.5 eV on average, and was about as often too wide as too narrow."], "caution": "Some of these results are doubtful; see the notes after them.", "values": {"magnetic_order": "antiferromagnetic", "kind_of_order_is_decided_in_this_method": true, "net_moment_μB_per_formula_unit": 0.0, "site_moments_μB": {"Ce": [0.05, -0.05], "Fe": [3.21, -3.21], "O": [0.08, -0.08]}, "list_of_orders": [{"order": "the ground state's order (spins opposed in all of the Fe–Fe pairs at 2.85 Å and 2/3 at 4.61 Å)", "energy_meV_per_magnetic_atom": -9.6}, {"order": "spins opposed in all of the Fe–Fe pairs at 2.85 Å and all at 4.61 Å", "energy_meV_per_magnetic_atom": -6.5}, {"order": "spins opposed in none of the Fe–Fe pairs at 2.85 Å and 2/3 at 4.61 Å", "energy_meV_per_magnetic_atom": -5.1}, {"order": "spins opposed in all of the Fe–Fe pairs at 2.85 Å and 1/3 at 4.61 Å", "energy_meV_per_magnetic_atom": -4.9}, {"order": "parallel spins", "energy_meV_per_magnetic_atom": 0}]}, "structure": {"cell": {"a": 6.123, "c": 17.393}, "sites": [["Ba", "6c", 0, 0, 0.211], ["Ce", "3a", 0, 0, 0], ["Fe", "6c", 0, 0, 0.4182], ["O", "18h", 0.1575, 0.8425, 0.0868]], "relaxed_in": "r²SCAN+U (U = 1 eV on Ce and 2.5 eV on Fe)", "starting_structure": "a calculated one from the Alexandria database"}, "ground_state": {"method": "r²SCAN+U", "program": "dft", "energy_above_hull_meV_per_atom": 80}, "notes_on_the_results": {"notes": ["By their coarse meshes of k-points, the list's energies can be several meV off.", "The lowest calculated mixture of competing phases rests on the fitted energy of Fe, with which that metal's compounds are usually off by 0.1 eV for each of its atoms, and seldom by over 0.3. Alloys and other metal-rich compounds of Fe are left out in r²SCAN+U, and one of them might lower the mixture.", "Spins are opposed in all of the Fe–Fe pairs at 2.85 Å.", "This is the lowest state found from nine collinear starts. The list's distances and energies, per Fe, are from rougher runs with fewer k-points, on the structure relaxed from parallel spins. With the full k-points, and relaxed only where that promised a gain, this state lies 9.6 meV per Fe below parallel spins. Relaxing this order promised next to no gain, so its structure is the one to which the parallel start relaxed. The list leaves out further states, from −4.2 up.", "The electrons with a U may settle in several states, and this is the lowest that a search found in this cell."]}}